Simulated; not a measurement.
{"formula": "CaZn5Al7", "space_group": "Imm2", "property": "Bader charges", "method": {"name": "r²SCAN, with Bader's analysis of the density", "program": "our DFT code", "known_error": "In our tests on over 100 crystals, our DFT code's and VASP's mean charges of an element differed by 0.01 e in the median, and by about 0.3 e at most, in perchlorates, where our DFT code's match a calculation with all the electrons."}, "notes": ["Sites are numbered by element in the order of the structure's list, and are given only where an element's atoms differ by 0.05 e or more.", "A Bader charge is not an oxidation state: in a salt it's usually smaller, and in an alloy it also counts how the atoms share the space.", "Our own script averages the atoms' charges, and gives any maximum of the density on a bond between two like atoms of a non-metal or metalloid to those atoms.", "Electrons between the atoms, as in an electride, count as an atom's unless the density has a maximum there."], "structure": {"cell": {"a": 5.151, "b": 9.058, "c": 9.24}, "sites": [["Ca", "2a", 0, 0, 0], ["Zn", "2b", 0, 0.5, 0.2804], ["Zn", "8e", 0.2491, 0.2523, 0.2491], ["Al", "2a", 0, 0, 0.3549], ["Al", "2a", 0, 0, 0.6426], ["Al", "2b", 0, 0.5, 0.7192], ["Al", "4d", 0, 0.2813, 0.4993], ["Al", "4d", 0, 0.3541, 0.9984]], "relaxed_in": "r²SCAN", "starting_structure": "a calculated one from the Alexandria database"}, "values": {"mean_charges_e": {"Ca": 1.32, "Zn": -0.66, "Al": 0.28}, "charges_of_unlike_sites_e": {"Zn1": -0.43, "Zn2": -0.72, "Al1": 0.3, "Al2": 0.35, "Al3": 0.24, "Al4": 0.26, "Al5": 0.29}, "mean_basin_volumes_Å3": {"Ca": 14.0, "Zn": 17.9, "Al": 16.0}}, "ground_state": {"method": "r²SCAN", "program": "our DFT code", "energy_above_hull_meV_per_atom": 69, "magnetic_order": "none"}, "run_times": {"this_property": ["Our DFT code, r²SCAN single point with Bader charges (13 atoms, 500 k-points): 14 s on 16 vCPUs (AMD EPYC)."]}}